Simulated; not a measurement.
{"formula": "Cu5Au5Zn2", "space_group": "C2/m", "property": "orbital make-up of the electronic states", "method": {"name": "r²SCAN, with Löwdin's projections of the states", "program": "our DFT code", "known_error": "In our tests on 61 crystals, our DFT code and VASP agreed within 0.05 eV on a centre and 1 point on a share nine times in ten, but another choice of orbitals often changes a share by 10 to 60% of itself, and typically moves a centre by 0.1 eV, or by 0.3 for an early metal's d and 0.7 for a metal's p."}, "notes": ["Our DFT code projects the states on free atoms' orbitals, made orthogonal by Löwdin's method, and our own script averages over energy, so counts and shares are approximate.", "A shell's centre is the mean energy of the middle 80% of its filled states, over all its element's atoms, and its marks are the means around their 10% and 90% points. Its count includes its share of the bonds, so a formally empty shell has one too.", "In our tests against measurement (in arXiv:1505.05245 and arXiv:2007.11150), r²SCAN put the d states of Zn and Cd 1.6 to 3.2 eV too high.", "Energies are from the Fermi level, and states are counted down to −12 eV, or −17 for Zn 3d. A shell may have gaps between its marks, so its centre is a mean and needn't be a level. Weight in a distant band can pull a mark far out, and the centre too.", "Densities of states are of both spins, and are converged to about 5%, except beside narrow peaks and in dips. Those at the Fermi level are averaged over about 0.1 eV, so beside a steep edge they take in its tail.", "These states are calculated without spin–orbit coupling, which would split Au 5d."], "caution": "Some of these results are doubtful; see the notes after them.", "values": {"filled_shells": {"Cu 3d": {"electrons_per_atom": 9.8, "centre_eV": -2.71, "lower_mark_eV": -4.4, "upper_mark_eV": -1.9}, "Au 5d": {"electrons_per_atom": 9.8, "centre_eV": -5.03, "lower_mark_eV": -6.8, "upper_mark_eV": -2.7}, "Zn 3d": {"electrons_per_atom": 10.0, "centre_eV": -7.78, "lower_mark_eV": -8.1, "upper_mark_eV": -6.6}}, "states_at_the_fermi_level_per_eV_per_atom": 0.27, "mean_states_per_eV_per_atom_in_ranges_from_the_fermi_level": {"−1.5 to 0 eV": 0.31, "−0.3 to 0 eV": 0.27, "0 to 0.3 eV": 0.26, "0 to 1.5 eV": 0.25}, "shares_at_the_fermi_level_percent": {"Cu 3d": 15, "Au 5d": 11, "the rest": 74}, "states_at_the_fermi_level_per_eV_per_atom_of_its_element": {"Cu 3d": 0.099, "Au 5d": 0.068, "Zn 3d": 0.006}}, "structure": {"cell": {"a": 12.076, "b": 3.622, "c": 8.867, "beta": 116.85}, "sites": [["Cu", "2a", 0, 0, 0], ["Cu", "4i", 0.1754, 0, 0.5084], ["Cu", "4i", 0.2561, 0, 0.2631], ["Au", "2d", 0, 0.5, 0.5], ["Au", "4i", 0.3371, 0, 0.9952], ["Au", "4i", 0.4117, 0, 0.7405], ["Zn", "4i", 0.0903, 0, 0.7503]], "relaxed_in": "r²SCAN", "starting_structure": "a calculated one from the Alexandria database"}, "ground_state": {"method": "r²SCAN", "program": "our DFT code", "energy_above_hull_meV_per_atom": 14, "magnetic_order": "none"}, "notes_on_the_results": {"notes": ["Within 1.5 eV of the Fermi level the density of states, per eV and atom and averaged over about 0.1 eV, is highest (0.39) at the lower end of that range. Within 1.5 eV of the Fermi level it is lowest (0.22) at the upper end of that range.", "The rest of the states lies in shells that aren't named, such as most elements' outer s, or in no orbital, as between the atoms. At the Fermi level it is so large that the named shells are a poor description. Most metals' empty p shells aren't projected on, so their neighbours' counts and shares take in part of that weight."]}, "run_times": {"this_property": ["Our DFT code, r²SCAN single point with density of states (12 atoms, 11×11×11 k-mesh, 20×20×20 k-mesh for the density of states): 3.2 min on 16 vCPUs (AMD EPYC)."]}}